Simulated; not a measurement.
{"title": "Ga (adatom) + Si (top layer) → Ga (top layer) + Si (adatom), on Si(001)-2×1, strained by −3.0% in its plane, with its path", "sort": "an adatom's exchange into the top layer", "process": "epitaxy on Si from the vapour, or its doping, pretreatment or contamination", "equation": "Ga (adatom) + Si (top layer) → Ga (top layer) + Si (adatom)", "surface": "Si(001)-2×1, strained by −3.0% in its plane: rows of dimers, eight to a cell. It is clean. Before the step it holds one adatom, in the lowest place that was found outside the top layer. The displaced atom ends wherever the lowest path that was found leaves it, which needn't be its own lowest place.", "series": [{"series": "an adatom's exchange into the top layer, as the dopant changes (crystal: Si; face: (001)-2×1; cover: none; strain: strained by −3.0% in its plane)", "what_changes": "the dopant", "here": "Ga"}, {"series": "an adatom's exchange into the top layer, as the strain changes (dopant: Ga; crystal: Si; face: (001)-2×1; cover: none)", "what_changes": "the strain", "here": "strained by −3.0% in its plane"}], "method": {"slab": "The slab has 7 atomic layers, and was built, before its strain, at the bulk's r²SCAN+rVV10 lattice constants. Its lowest two layers are held, as is the underside's ending of H. The top's reconstruction and cover were chosen, and weren't tested against others. For this record DFT relaxed all but the 64 held atoms of the slab's 145 (GaSi₁₁₂H₃₂), in a periodic cell of 14.91 by 14.91 Å at 90° (2.22 nm²) that is 25 Å high.", "dft": "Plane-wave PAW DFT in our DFT code, with a cutoff of 510 eV (around which the plane waves fade out), the single k-point (0.25, 0.25), Gaussian smearing of 0.02 eV and a dipole correction. Structures were converged on r²SCAN+rVV10's own forces, to 0.03 eV/Å unless a doubt says otherwise, by our optimiser, in which a learned potential only chooses the next point. Each energy is then a single point with a search for lower electronic states, magnetic ones included. The values in HSE06-D3(BJ), rev-vdW-DF2 and RPBE are such single points on r²SCAN+rVV10's structures, and not those methods' own minima or saddles. RPBE has no dispersion term, so can put a state that dispersion binds, as it does a large adsorbed molecule, far too high.", "search": "Paths were searched with the potential PET-MAD (PET-MAD-S 1.6, learned from r²SCAN without spin), with D3(BJ) added. It relaxed 30 chains of images to 6 given ends, and found 29 paths, repeats included. DFT's path ran on past the finished exchange, to an end that was little or no lower, and that tail is left out. 4 of the lowest paths were then tried in DFT. The record gives one that runs downhill from the gas if there is one, and otherwise the lowest, preferring those without side reactions. Each saddle has a negative curvature in DFT, and was followed down on both sides. A lower path, or another reaction altogether, may exist.", "zero_point_terms": "They are harmonic, from the vibrations of 6 atoms at and around the reacting bonds, with all the others held. Each is for r²SCAN+rVV10's own states, and needn't suit a method whose value is between others.", "warnings": "The optimiser's points go through the program's interface for dynamics, which can warn of a trajectory's energy whenever the search jumps to an unrelated structure. A real change of electronic state at a given structure shows against its single point, and is then listed as a doubt."}, "known_errors": ["This sort of step hasn't been checked against measurements. Where 17 of our saddles' energies from the gas were set against experiments, mostly for small molecules on silicon and metals, r²SCAN+rVV10 was off by 0.38 eV on average (70% of their mean size), and too low in 16. On the same structures the error was 0.30 eV (55%) in rev-vdW-DF2, 0.28 eV (51%) in RPBE.", "In 94 random steps of this kind, a second search with two to four times the tries found a path more than 0.1 eV lower, or one with no barrier, in 6, where barriers averaged 1.0 eV. Six slower ones hadn't ended, and neither search can find a mechanism that wasn't among its routes.", "On our structures, mostly of non-metals, VASP's single points repeated 133 of r²SCAN+rVV10's barriers to 0.008 eV on average (1% of their mean size), and 159 reaction energies to 0.012 eV (1%). A finer k-mesh moved such values by under 0.01 eV on average (under 1%), and by 0.17 eV at most.", "Energies are electronic ones, extrapolated to no smearing, with no zero-point, thermal or entropy terms and no spin–orbit coupling. They hold for this slab and coverage, and the slab's size wasn't varied for this case."], "doubts": ["Some of these results are doubtful; see the notes after them."], "reacting_bonds": {"site_and_mechanism": "the Ga adatom takes a top Si atom's place, and pushes it out onto the surface"}, "outcome": "6 saddles were found on the path.", "values": [{"quantity": "barrier", "definition": "The energy of saddle 3 less that of the surface before the step. It's the path's largest rise from a minimum to a later saddle.", "eV": {"r²SCAN+rVV10": 1.31, "HSE06-D3(BJ)": 1.24, "rev-vdW-DF2": 1.19, "RPBE": 1.31}, "agreement": "The slab's 3 methods with dispersion span 0.12 eV, or 9% of r²SCAN+rVV10's value.", "zero_point_term_to_add_eV": {"r²SCAN+rVV10": -0.03}}, {"quantity": "reverse barrier", "definition": "The energy of saddle 3 less that of the path's end. It's the largest such rise on the way back from the path's end.", "eV": {"r²SCAN+rVV10": 0.65, "HSE06-D3(BJ)": 0.5, "rev-vdW-DF2": 0.49, "RPBE": 0.58}, "agreement": "The slab's 3 methods with dispersion span 0.16 eV, or 25% of r²SCAN+rVV10's value.", "zero_point_term_to_add_eV": {"r²SCAN+rVV10": -0.02}}, {"quantity": "reaction energy", "definition": "The energy of the path's end less that of the surface before the step. It's negative where the step releases energy. The product is the minimum in which this path ends, and may not be the lowest.", "eV": {"r²SCAN+rVV10": 0.66, "HSE06-D3(BJ)": 0.74, "rev-vdW-DF2": 0.7, "RPBE": 0.73}, "agreement": "The slab's 3 methods with dispersion agree on the sign, and span 0.08 eV, or 12% of r²SCAN+rVV10's value. RPBE, without dispersion, has the same sign as r²SCAN+rVV10.", "zero_point_term_to_add_eV": {"r²SCAN+rVV10": -0.01}}, {"quantity": "reaction energy to the lowest product found", "definition": "The same equation's energy, to the lowest product found, which DFT relaxed from a like state that this or another case had reached on the same face. This case's series take this value. In it Si11 is bonded to Si16, Si12 and Si28; Ga145 is bonded to Si27, Si23 and Si12.", "eV": {"r²SCAN+rVV10": 0.17, "HSE06-D3(BJ)": 0.23, "rev-vdW-DF2": 0.36, "RPBE": 0.43}, "agreement": "The slab's 3 methods with dispersion agree on the sign, and span 0.19 eV, or 112% of r²SCAN+rVV10's value. RPBE, without dispersion, has the same sign as r²SCAN+rVV10."}], "rate_constants": {"about": "log₁₀ of rates in s⁻¹ over one saddle at one site, by harmonic transition-state theory. Each takes its method's energies, and r²SCAN+rVV10's quantum vibrations of the atoms that the zero-point terms cover, with those under 50 cm⁻¹ raised to that. The spread is that of the methods with dispersion. It isn't the whole error, since tunnelling, other paths, anharmonic motion and the other atoms' entropy are left out. None is given where a barrier is too low for the theory, or from a molecule that the method binds by under 3kT. They haven't been checked against measurements, and aren't rates of growth or etching.", "tables": [{"of": "From the surface before the step over saddle 3.", "rates": [{"celsius": 400, "log10_per_second": {"r²SCAN+rVV10": 3.2, "HSE06-D3(BJ)": 3.7, "rev-vdW-DF2": 4.1, "RPBE": 3.2}, "spread_in_decades": 0.9}, {"celsius": 600, "log10_per_second": {"r²SCAN+rVV10": 5.4, "HSE06-D3(BJ)": 5.8, "rev-vdW-DF2": 6.1, "RPBE": 5.4}, "spread_in_decades": 0.7}, {"celsius": 800, "log10_per_second": {"r²SCAN+rVV10": 6.8, "HSE06-D3(BJ)": 7.2, "rev-vdW-DF2": 7.4, "RPBE": 6.8}, "spread_in_decades": 0.6}, {"celsius": 1000, "log10_per_second": {"r²SCAN+rVV10": 7.8, "HSE06-D3(BJ)": 8.1, "rev-vdW-DF2": 8.3, "RPBE": 7.8}, "spread_in_decades": 0.5}]}, {"of": "Backwards from the path's end over saddle 3.", "rates": [{"celsius": 400, "log10_per_second": {"r²SCAN+rVV10": 8.1, "HSE06-D3(BJ)": 9.2, "rev-vdW-DF2": 9.3, "RPBE": 8.6}, "spread_in_decades": 1.2}, {"celsius": 600, "log10_per_second": {"r²SCAN+rVV10": 9.2, "HSE06-D3(BJ)": 10.0, "rev-vdW-DF2": 10.1, "RPBE": 9.6}, "spread_in_decades": 0.9}, {"celsius": 800, "log10_per_second": {"r²SCAN+rVV10": 9.9, "HSE06-D3(BJ)": 10.6, "rev-vdW-DF2": 10.6, "RPBE": 10.2}, "spread_in_decades": 0.7}, {"celsius": 1000, "log10_per_second": {"r²SCAN+rVV10": 10.3, "HSE06-D3(BJ)": 10.9, "rev-vdW-DF2": 11.0, "RPBE": 10.6}, "spread_in_decades": 0.7}]}]}, "notes": ["HSE06-D3(BJ)'s values are less sure, since the program warned of the surface before the step, saddle 1, saddle 2, saddle 3, saddle 4, saddle 5, saddle 6 and the path's end (dispersion reference change)."], "states": {"about": "All of these are r²SCAN+rVV10's, unless a key names another method. An atom's number is its place in the cell, and a bonded neighbour is any atom within about 1.3 times the sum of the covalent radii, which at a saddle can be a mere contact. Energies count from the surface before the step, with any arriving gas far away. An imaginary wavenumber is from DFT's curvature along a direction that the optimiser's model gave, so its size is a lower limit. Bader's charges are left out where their basins were doubtful, and on a slab with covalent bonds between like atoms, where their signs can mislead. Löwdin's are on another scale, and are too positive by the electrons that their orbitals miss, as their mean shows. Atoms' moments are Hirshfeld's. A slab's gap and edges are those of the whole thin slab at its k-points, surface states and underside included, so they aren't the material's own. Those points omit Γ, so they can overstate even the slab's gap, and serve only to compare states. The dipole is the whole cell's, and is positive where its positive end is on top.", "in_order": [{"state": "the surface before the step", "is": "a minimum", "energy_eV": 0.0, "bonded_neighbours_Å": {"Si8": "Si20 2.33, Si24 2.35, Si7 2.43, Ga145 2.48", "Ga145": "Si12 2.47, Si8 2.48, Si24 2.81"}, "loewdin_charges_e": {"Si8": 0.11, "Ga145": 0.2, "mean of all atoms": 0.04}, "moments_muB": {"cell": 1.0, "Si11": 0.57}, "gap_eV": {"r²SCAN+rVV10": 0.72, "HSE06-D3(BJ)": 1.08}, "band_edges_from_the_vacuum_eV": {"r²SCAN+rVV10": {"highest_filled": -5.14, "lowest_empty": -4.42}, "HSE06-D3(BJ)": {"highest_filled": -5.27, "lowest_empty": -4.19}}, "dipole_e_Å": -0.11}, {"state": "the path's start", "is": "a minimum", "energy_eV": 0.0}, {"state": "saddle 1", "is": "a saddle", "energy_eV": 1.1, "imaginary_wavenumber_per_cm": 209, "bonded_neighbours_Å": {"Si8": "Si20 2.33, Si24 2.36, Ga145 2.37", "Ga145": "Si8 2.37, Si12 2.52, Si7 2.53, Si24 2.83"}, "loewdin_charges_e": {"Si8": 0.03, "Ga145": 0.07, "mean of all atoms": 0.04}, "moments_muB": {"cell": 1.0, "Si11": 0.29, "Si8": 0.24}, "gap_eV": {"r²SCAN+rVV10": 0.2, "HSE06-D3(BJ)": 0.41}, "dipole_e_Å": -0.14, "other_bonds_since_the_reactants": "Si7–Ga145 formed, and Si7–Si8 parted"}, {"state": "intermediate 1", "is": "a minimum", "energy_eV": 0.72, "other_bonds_since_the_reactants": "Si7–Ga145 formed, and Si7–Si8 and Si12–Ga145 parted"}, {"state": "saddle 2", "is": "a saddle", "energy_eV": 0.78, "imaginary_wavenumber_per_cm": 190, "bonded_neighbours_Å": {"Si8": "Ga145 2.32, Si20 2.36, Si24 2.38", "Ga145": "Si8 2.32, Si7 2.34"}, "loewdin_charges_e": {"Si8": -0.07, "Ga145": 0.23, "mean of all atoms": 0.04}, "moments_muB": {"cell": 1.0, "Si4": 0.22, "Si8": 0.16}, "gap_eV": {"r²SCAN+rVV10": 0.1, "HSE06-D3(BJ)": 0.27}, "dipole_e_Å": -0.2, "other_bonds_since_the_reactants": "Si7–Ga145 formed, and Si7–Si8 and Si12–Ga145 parted"}, {"state": "intermediate 2", "is": "a minimum", "energy_eV": 0.71, "other_bonds_since_the_reactants": "Si7–Ga145 formed, and Si7–Si8 and Si12–Ga145 parted"}, {"state": "saddle 3", "is": "a saddle", "energy_eV": 1.31, "imaginary_wavenumber_per_cm": 161, "bonded_neighbours_Å": {"Si8": "Si24 2.32, Si12 2.92, Ga145 2.32", "Ga145": "Si8 2.32, Si7 2.37, Si20 2.66, Si24 2.99"}, "loewdin_charges_e": {"Si8": 0.02, "Ga145": 0.08, "mean of all atoms": 0.04}, "moments_muB": {"cell": 1.0, "Si3": 0.46}, "gap_eV": {"r²SCAN+rVV10": 0.46, "HSE06-D3(BJ)": 0.76}, "dipole_e_Å": -0.19, "other_bonds_since_the_reactants": "Si4–Si35, Si7–Ga145, Si8–Si12 and Si20–Ga145 formed, and Si7–Si8, Si8–Si20 and Si12–Ga145 parted"}, {"state": "intermediate 3", "is": "a minimum", "energy_eV": 0.88, "other_bonds_since_the_reactants": "Si4–Si35, Si7–Ga145, Si8–Si12 and Si20–Ga145 formed, and Si7–Si8, Si8–Si20 and Si12–Ga145 parted"}, {"state": "saddle 4", "is": "a saddle", "energy_eV": 0.89, "imaginary_wavenumber_per_cm": 114, "bonded_neighbours_Å": {"Si8": "Si24 2.35, Si12 2.38, Ga145 2.40", "Ga145": "Si8 2.40, Si20 2.46, Si7 2.46, Si24 2.65"}, "loewdin_charges_e": {"Si8": -0.01, "Ga145": -0.01, "mean of all atoms": 0.04}, "moments_muB": {"cell": 1.0, "Si3": 0.32, "Si7": 0.26}, "gap_eV": {"r²SCAN+rVV10": 0.31, "HSE06-D3(BJ)": 0.52}, "dipole_e_Å": -0.2, "other_bonds_since_the_reactants": "Si4–Si35, Si7–Ga145, Si8–Si12 and Si20–Ga145 formed, and Si7–Si8, Si8–Si20 and Si12–Ga145 parted"}, {"state": "intermediate 4", "is": "a minimum", "energy_eV": 0.77, "other_bonds_since_the_reactants": "Si7–Ga145, Si8–Si12 and Si20–Ga145 formed, and Si7–Si8, Si8–Si20 and Si12–Ga145 parted"}, {"state": "saddle 5", "is": "a saddle", "energy_eV": 0.9, "imaginary_wavenumber_per_cm": 96, "bonded_neighbours_Å": {"Si8": "Ga145 2.37, Si12 2.37, Si24 2.37", "Ga145": "Si8 2.37, Si20 2.43, Si7 2.44, Si24 2.61"}, "loewdin_charges_e": {"Si8": -0.01, "Ga145": -0.05, "mean of all atoms": 0.04}, "moments_muB": {"cell": 1.0, "Si7": 0.54, "Si3": -0.41, "Si4": 0.4}, "gap_eV": {"r²SCAN+rVV10": 0.53, "HSE06-D3(BJ)": 0.81}, "dipole_e_Å": -0.15, "other_bonds_since_the_reactants": "Si7–Ga145, Si8–Si12 and Si20–Ga145 formed, and Si7–Si8, Si8–Si20 and Si12–Ga145 parted"}, {"state": "intermediate 5", "is": "a minimum", "energy_eV": 0.78, "other_bonds_since_the_reactants": "Si7–Ga145, Si8–Si12 and Si20–Ga145 formed, and Si7–Si8, Si8–Si20 and Si12–Ga145 parted"}, {"state": "saddle 6", "is": "a saddle", "energy_eV": 0.8, "imaginary_wavenumber_per_cm": 137, "bonded_neighbours_Å": {"Si8": "Si12 2.37, Si24 2.38, Ga145 2.37", "Ga145": "Si8 2.37, Si20 2.43, Si7 2.48, Si24 2.61"}, "loewdin_charges_e": {"Si8": 0.01, "Ga145": -0.03, "mean of all atoms": 0.04}, "moments_muB": {"cell": 1.0, "Si7": 0.42, "Si8": 0.11}, "gap_eV": {"r²SCAN+rVV10": 0.38, "HSE06-D3(BJ)": 0.66}, "dipole_e_Å": -0.2, "other_bonds_since_the_reactants": "Si7–Ga145, Si8–Si12 and Si20–Ga145 formed, and Si7–Si8, Si8–Si20 and Si12–Ga145 parted"}, {"state": "the path's end", "is": "a minimum", "energy_eV": 0.66, "bonded_neighbours_Å": {"Si8": "Si12 2.35, Si24 2.41, Ga145 2.46", "Ga145": "Si20 2.41, Si8 2.46, Si7 2.48, Si24 2.56"}, "loewdin_charges_e": {"Si8": 0.09, "Ga145": -0.02, "mean of all atoms": 0.04}, "moments_muB": {"cell": 1.0, "Si8": 0.42}, "gap_eV": {"r²SCAN+rVV10": 0.61, "HSE06-D3(BJ)": 0.92}, "dipole_e_Å": -0.24, "other_bonds_since_the_reactants": "Si7–Ga145, Si8–Si12 and Si20–Ga145 formed, and Si7–Si8, Si8–Si20 and Si12–Ga145 parted"}]}, "structures": {"about": "Positions in Å of the reacting groups and the atoms that hold them, with the vacuum along +z. The slab is periodic in its plane, so two bonded atoms may be printed a cell apart. The minima and saddles are r²SCAN+rVV10's.", "the path's start": "Si7 7.93 3.76 15.56; Si8 10.30 3.74 14.98; Si12 10.44 7.41 15.13; Si20 11.09 1.78 14.01; Si24 11.04 5.60 13.76; Ga145 11.05 5.49 16.56", "saddle 1": "Si7 7.65 3.98 15.56; Si8 11.54 3.72 15.28; Si12 10.42 7.23 15.26; Si20 11.15 1.79 14.02; Si24 11.08 5.50 13.80; Ga145 9.84 5.01 16.29", "saddle 2": "Si7 7.02 3.78 15.61; Si8 11.65 3.75 15.47; Si12 10.65 7.39 15.44; Si20 11.18 1.95 14.02; Si24 11.14 5.56 14.02; Ga145 9.36 3.75 15.83", "saddle 3": "Si7 7.24 3.66 15.60; Si8 11.77 4.66 15.83; Si12 10.72 7.36 15.44; Si20 11.13 2.23 14.16; Si24 11.14 5.67 13.83; Ga145 9.61 3.84 15.64", "saddle 4": "Si7 7.70 3.67 15.54; Si8 11.79 5.58 16.11; Si12 10.52 7.44 15.35; Si20 11.13 2.16 14.14; Si24 11.22 5.70 13.84; Ga145 10.14 3.94 15.51", "saddle 5": "Si7 7.94 3.70 15.32; Si8 11.88 5.60 16.10; Si12 10.54 7.41 15.35; Si20 11.10 2.05 14.09; Si24 11.21 5.70 13.82; Ga145 10.36 3.88 15.50", "saddle 6": "Si7 7.90 3.65 15.45; Si8 11.79 5.60 16.12; Si12 10.54 7.44 15.31; Si20 11.06 1.92 14.08; Si24 11.22 5.71 13.81; Ga145 10.38 3.83 15.42", "the path's end": "Si7 7.72 3.64 15.65; Si8 11.51 5.61 16.19; Si12 10.50 7.50 15.25; Si20 11.07 1.91 14.02; Si24 11.15 5.73 13.81; Ga145 10.16 3.81 15.20"}, "notes_on_the_results": {"doubts": ["In at least one state a bare dimer is flat, with opposed spins, where the clean face's are buckled. ", "The program warned of the lowest product in HSE06-D3(BJ) (dispersion reference change).", "The single point of saddle 5 has a force of 0.10 eV/Å, where the run that made its structure had 0.02."]}, "run_times": ["relaxations with the learned potential PET-MAD and D3(BJ), 5 runs (145 atoms): 66 to 202 s each on 8 vCPUs (AMD EPYC, Intel Xeon).", "r²SCAN+rVV10 relaxation in our DFT code, with the learned potential PET-MAD choosing the steps, 9 runs (145 atoms): 197 to 497 s each on 16 vCPUs (AMD EPYC).", "r²SCAN+rVV10 single point in our DFT code, with a search for lower electronic states, 22 runs (145 atoms): 115 to 629 s each on 16 vCPUs (AMD EPYC, Intel Xeon).", "search for the step's paths with the learned potential PET-MAD and D3(BJ) (145 atoms): 3,433 s on 16 vCPUs (Intel Xeon).", "r²SCAN+rVV10 search for saddles and their ends in our DFT code, with the learned potential PET-MAD choosing the steps (145 atoms): 19,049 s on 16 vCPUs (AMD EPYC).", "rev-vdW-DF2 single point in our DFT code, with a search for lower electronic states, 2 runs (145 atoms): 174 to 254 s each on 16 vCPUs (AMD EPYC, Intel Xeon).", "RPBE single point in our DFT code, with a search for lower electronic states, 2 runs (145 atoms): 89 to 105 s each on 16 vCPUs (AMD EPYC).", "HSE06-D3(BJ) single point in our DFT code, with a search for lower electronic states (145 atoms): 24 s on one H100.", "HSE06-D3(BJ) single point in our DFT code, with a search for lower electronic states (145 atoms): 19 s on one H200.", "rev-vdW-DF2 single points on 7 structures in our DFT code, with a search for lower electronic states (145 atoms): 1,855 s on 16 vCPUs (Intel Xeon).", "RPBE single points on 7 structures in our DFT code, with a search for lower electronic states (145 atoms): 910 s on 16 vCPUs (AMD EPYC).", "HSE06-D3(BJ) single points on 7 structures in our DFT code, with a search for lower electronic states (145 atoms): 150 s on one H200.", "r²SCAN+rVV10 force constants by finite differences in our DFT code, 8 runs (145 atoms): 828 to 1,462 s each on 16 vCPUs (AMD EPYC, Intel Xeon)."]}